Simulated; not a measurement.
{"formula": "KNaNdTaO5", "space_group": "P4/nmm", "property": "point defect", "of": {"defect": "Ba on K's site"}, "method": {"name": "HSE06 supercell at one k-point, with the atoms held where r²SCAN left them after a search in PBEsol, and corrected for its size", "program": "VASP 6.6.1, with our DFT code for the band gap and the permittivities, and pydefect 0.10.1 for the correction"}, "notes": ["Charges from +1 to −1 were calculated, in a supercell of 72 atoms whose images lie 11.5 Å apart. There, at one mean-value k-point, away from Γ, VASP relaxed eleven defect structures with PBEsol, and then, with r²SCAN, the best at each charge that the defect held. A relaxation stops, often at its first step in the second functional, once it is predicted to gain under 4 meV more in the first or 8 meV in the second, and that gain is counted. One that runs out of steps may have up to 50 meV left. The size correction (after Kumagai and Oba) uses a static permittivity of 11.9 to 12.9 by axis.", "Only the nearest neighbours are listed, so longer bonds may be left out.", "In such a compound of Ta, HSE06's gap may be too wide as well as too narrow, and the levels' depths err with it.", "The remaining notes are on the crystal's structure and ground state.", "Nd is calculated as trivalent, with its 4f electrons held in the core, so their moment and levels are left out. Its PAW file is pslibrary's, regenerated with an added f projector that was set by agreement with VASP.", "The gap in r²SCAN is usually too narrow, but the 4f levels that are left out, above all Pr's and Tb's, can really lie inside a wide gap, and make the real one narrower still.", "The ground state's values with spin–orbit coupling are our DFT code's without it, plus the changes that VASP finds in r²SCAN, since our DFT code can't add it with our PAW files that hold 4f electrons in the core."], "caution": "Some of these results are doubtful; see the notes after them.", "values": {"host_band_gap_eV": 4.97, "stable_charges": [1, 0], "further_charges_may_be_stable": true, "transition_levels": [{"charges": "+1/0", "above_valence_band_eV": null, "below_conduction_band_eV": null}]}, "structure": {"origin_choice": 2, "cell": {"a": 5.742, "c": 8.246}, "sites": [["K", "2a", 0.75, 0.25, 0], ["Na", "2c", 0.25, 0.25, 0.2409], ["Nd", "2b", 0.75, 0.25, 0.5], ["Ta", "2c", 0.25, 0.25, 0.7431], ["O", "2c", 0.25, 0.25, 0.9664], ["O", "8j", 0.0201, 0.0201, 0.6726]], "relaxed_in": "r²SCAN", "starting_structure": "a calculated one from the Materials Project"}, "ground_state": {"method": "r²SCAN", "program": "our DFT code", "energy_above_hull_meV_per_atom": 0, "magnetic_order_without_4f_moments": "none"}, "notes_on_the_results": {"notes": ["VASP then ran HSE06 on two of the defect's structures and on the perfect cell, with the atoms held. Those are the states that were stable in r²SCAN or might become so, and the hybrid hasn't tested any other charge. The valence-band top is the perfect cell's highest level, moved by r²SCAN's step from its k-point to the true top, and the gap of 5.0 eV is HSE06's by our DFT code. These values leave out spin–orbit coupling, which hardly changes the ground state's gap. The 4f electrons of Nd are held in the core, so any band edge, level or trapping that they would bring is left out.", "As the Fermi level rises through the gap, the defect's charge goes from +1 to 0. (+1/0) isn't settled: at a charge of 0, the study in r²SCAN, with self-interaction taken out, traps its electron, and the hybrid binds it less than that study does, and by under 0.6 eV if at all, on a structure from that study. It isn't known whether the defect can turn negative.", "Counting from the valence-band top, the study from r²SCAN's energies, in the same gap, has (+1/0) at 4.24 eV. That study's energy at a charge of 0 isn't plain r²SCAN's, whose self-interaction tends to spread a carrier. The trapped electron's energy is taken from its orbital, as calculated in the same structure without that carrier. Not all of that study's levels are settled.", "At a charge of +1, it has 12 O at 2.76 to 3.58 Å and 4 Na at 3.43 to 3.66 Å, where K had 12 O at 2.88 to 3.38 Å and 4 Na at 3.49 Å.", "With self-interaction taken out, the study in r²SCAN traps an electron 0.74 eV from the conduction-band bottom, at a charge of 0. Methods can differ by half an eV or more on such a carrier, even on one structure.", "At a charge of −1 the extra electrons spread widely from each of the search's usual starting structures that settled in PBEsol, whose conduction band lies too low. So four distorted starting structures were relaxed again at a k-point where that band lies 0.46 eV higher. None gave a settled structure with those electrons localised in the gap. A DX centre isn't ruled out.", "These further numbers aren't settled. A state at a charge of 0 isn't counted, since a carrier is bound less than in r²SCAN with its self-interaction taken out. If it is counted, then by HSE06's own states, at +1 and 0, (+1/0) lies 0.28 eV below the conduction-band bottom.", "No starting structure put a second electron into the first one's distortion, so a state with two may lie lower than any here, which would deepen its level or add one."], "on_the_method": {"known_error": "Twenty donors' levels were 0.13 eV from measured ones on average, but the eight deeper than 0.1 eV were 0.3 off and the worst 1.2."}}, "run_times": {"this_property": ["Our DFT code, r²SCAN single point (18 atoms, 36 k-points): 5 s on 4 vCPUs (AMD EPYC).", "Our DFT code, HSE06 single point (18 atoms, 32 k-points): 19 s on 16 vCPUs (AMD EPYC).", "Our DFT code, r²SCAN single point with band energies (18 atoms, 64 k-points, bands at 4 k-points): 15 s on 4 vCPUs (Intel Xeon).", "Our DFT code, r²SCAN DFPT Γ-point phonons, permittivity and Born charges with their ground state (18 atoms, 36 k-points): 2.6 min on 16 vCPUs (AMD EPYC).", "pydefect, finite-size charge corrections, 19 runs: 2 to 4 s each on 4 vCPUs, summing to 49 s.", "Its runs, timed or not, include those on the perfect crystal, and the semilocal search for the defect's structures."]}}